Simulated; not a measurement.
{"title": "Co-reactant's ligand exchange, on β-Si₃N₄(0001) with 6.0 NH₂ and 6.0 NH per nm²: first WCl₅ binds at N–H and loses Cl as HCl; and in this step NH₃ replaces the grafted group's Cl with NH₂, releasing HCl, helped by one NH₃ from the gas, which leaves bound to the hydrogen halide", "sort": "co-reactant's ligand exchange", "process": "Steps of this sort occur in a co-reactant's half-cycle of atomic layer deposition. These molecules and this surface are one of many combinations that were calculated for comparison, and need not be a working process.", "equation": "N–WCl₄* + NH₃ + NH₃ → N–WCl₃(NH₂)* + NH₃·HCl", "notation": "A star marks what is bound to the surface. The atoms before a grafted atom count the surface's hydrogens that its ligands have taken, and it may be bonded to more. Energies from the gas include the helping molecule's own adsorption.", "surface": "β-Si₃N₄(0001) with 6.0 NH₂ and 6.0 NH per nm², carrying the product of N–H* + WCl₅ → N–WCl₄* + HCl. Its W atom is bonded to one N of the face's own. Beyond those equations, a proton has moved between the face's own groups, making an NH₂ bonded to two Si", "molecules": ["WCl₅, tungsten pentachloride", "NH₃, ammonia"], "series": [{"series": "on β-Si₃N₄(0001) with 6.0 NH₂ and 6.0 NH per nm²: first MCl₅ binds at N–H and loses Cl as HCl; and in this step NH₃ replaces the grafted group's Cl with NH₂, releasing HCl, helped by one NH₃ from the gas, which leaves bound to the hydrogen halide", "what_changes": "the central atom M", "here": "W"}, {"series": "on β-Si₃N₄(0001) with 6.0 NH₂ and 6.0 NH per nm²: first WCl₅ binds at N–H and loses Cl as HCl; and in this step NH₃ replaces the grafted group's Cl with NH₂, releasing HCl, with or without a helper, whose own adsorption counts in energies from the gas", "what_changes": "the helping molecule", "here": "one NH₃ from the gas, which leaves bound to the hydrogen halide"}], "method": {"slab": "The slab was cut from the bulk crystal, with five atomic planes. Its lowest layers are held at the bulk's places, and their cut bonds are capped with H. Its top was annealed with the learned potential PET-MAD-S 1.6, and r²SCAN+rVV10 then chose among several forms. The cell has r²SCAN+rVV10's own lattice constants. The crystal's own narrow channels run straight through the slab, to its held back. For this record DFT relaxed all but the 60 held atoms of the slab's 163 (WSi₄₅N₆₉H₄₄Cl₄), in a periodic cell of 13.16 by 13.16 Å at 120° (1.50 nm²) that is 27.5 Å high.", "dft": "Plane-wave PAW DFT in our DFT code, with a cutoff of 510 eV (around which the plane waves fade out), the Γ point alone, Gaussian smearing of 0.01 eV and a dipole correction. Each gas is one molecule in a box, at the same cutoff. Structures were converged on r²SCAN+rVV10's own forces, to 0.03 eV/Å unless a doubt says otherwise, by our optimiser, in which a learned potential only chooses the next point. Each energy is then a single point with a search for lower electronic states, magnetic ones included. The values in HSE06-D3(BJ), rev-vdW-DF2, RPBE and ωB97M-V are such single points on r²SCAN+rVV10's structures, and not those methods' own minima or saddles. RPBE has no dispersion term, so can put a state that dispersion binds, as it does a large adsorbed molecule, far too high.", "search": "Paths were searched with the potential PET-MAD (PET-MAD-S 1.6, learned from r²SCAN without spin), with D3(BJ) added. From 4 choices of reacting atoms it relaxed 224 poses with the bonds half made, tried to climb from 32 of them to saddles, and drove the bonds from 20 other starts, and found 18 paths, repeats included. A second learned potential made 163 further searches for saddles and relaxed 200 poses of the adsorbed gas. The path that is given began as the second potential's proposal. 9 of the lowest paths were then tried in DFT. Each saddle has a negative curvature in DFT, and was followed down on both sides. A lower path, or another reaction altogether, may exist. Any barrier between the gas and the path's start wasn't searched for in DFT.", "zero_point_terms": "They are harmonic, from the vibrations of 14 atoms at and around the reacting bonds, with all the others held. Each is for r²SCAN+rVV10's own states, and needn't suit a method whose value is between others.", "warnings": "The optimiser's points go through the program's interface for dynamics, which can warn of a trajectory's energy whenever the search jumps to an unrelated structure. A real change of electronic state at a given structure shows against its single point, and is then listed as a doubt."}, "known_errors": ["This sort of step missed our check against measurements. Against 4 measured apparent activation energies, of silanes with silica's OH and of water with Al–CH₃, with zero-point terms added, r²SCAN+rVV10 was off by 0.27 eV on average (31% of their mean size), and too low in 2. On the same structures the error was 0.26 eV (30%) in HSE06-D3(BJ), 0.28 eV (33%) in rev-vdW-DF2, 0.48 eV (56%) in RPBE. Of 5 differences over 0.3 eV between those cases, r²SCAN+rVV10 had the right sign in 3, and was off by 0.45 eV (55%) on average. One reference was measured in supercritical CO₂, and one is our slope through two measured rates. No barrier of a metal precursor, or on a nitride, was checked. As a rough test of energies, one molecule's ligand exchanges in r²SCAN+rVV10 released this share of a whole cycle's measured heat, which includes the film's condensation: 72% for Al₂O₃.", "In 97 random steps of this kind, searched with one potential, a second search with twice the tries found a path more than 0.1 eV lower, or one with no barrier, in 16, where barriers averaged 0.9 eV. Three slower ones hadn't ended, and neither search can find a mechanism that wasn't among its routes.", "On our structures, mostly of non-metals, VASP's single points repeated 133 of r²SCAN+rVV10's barriers to 0.008 eV on average (1% of their mean size), and 159 reaction energies to 0.012 eV (1%). A finer k-mesh moved such values by under 0.01 eV on average (under 1%), and by 0.17 eV at most.", "Energies are electronic ones, extrapolated to no smearing, with no zero-point, thermal or entropy terms and no spin–orbit coupling. They hold for this slab and coverage, and the slab's size wasn't varied for this case."], "reacting_bonds": {"site_and_mechanism": "at the grafted W, with NH₃ taking the proton", "bonds_to_form": ["W159–N164"], "bonds_to_break": ["N164–H165", "W159–Cl163"], "pairs_that_the_search_drew_together": ["H165–N168", "H165–Cl163"]}, "outcome": "Two saddles were found on the path. The path's largest rise is from the path's start to the products apart.", "values": [{"quantity": "barrier", "definition": "The energy of saddle 1 less that of the path's start. It's the path's largest rise from a minimum to a later saddle.", "eV": {"r²SCAN+rVV10": 1.12, "HSE06-D3(BJ)": 1.11, "rev-vdW-DF2": 1.06, "RPBE": 1.04, "ωB97M-V": 1.21}, "agreement": "The slab's 4 methods with dispersion span 0.15 eV, or 13% of r²SCAN+rVV10's value.", "zero_point_term_to_add_eV": {"r²SCAN+rVV10": -0.01}}, {"quantity": "saddle's energy from the gas", "definition": "The energy of saddle 1 less that of the reactants apart. It's negative where the saddle lies below the gas's level.", "eV": {"r²SCAN+rVV10": -0.26, "HSE06-D3(BJ)": -0.19, "rev-vdW-DF2": -0.18, "RPBE": 0.47, "ωB97M-V": -0.16}, "agreement": "The slab's 4 methods with dispersion agree on the sign, and span 0.10 eV, or 38% of r²SCAN+rVV10's value. RPBE, without dispersion, has the opposite sign to r²SCAN+rVV10.", "zero_point_term_to_add_eV": {"r²SCAN+rVV10": 0.19}}, {"quantity": "reverse barrier, out of an earlier well", "definition": "The energy of saddle 1 less that of intermediate 2. It's the largest such rise on the way back from the path's end. Intermediate 2 comes before the step's own change is complete, and from the path's end back to it the largest rise is only 0.07 eV in r²SCAN+rVV10.", "eV": {"r²SCAN+rVV10": 0.58, "HSE06-D3(BJ)": 0.63, "rev-vdW-DF2": 0.56, "RPBE": 0.59, "ωB97M-V": 0.59}, "agreement": "The slab's 4 methods with dispersion span 0.07 eV, or 12% of r²SCAN+rVV10's value.", "zero_point_term_to_add_eV": {"r²SCAN+rVV10": -0.01}}, {"quantity": "largest rise", "definition": "Each method's own largest rise from one state to a later one, between the reactants and the products, among the states that it calculated. In r²SCAN+rVV10 it's from the path's start to the products apart.", "eV": {"r²SCAN+rVV10": 1.48, "HSE06-D3(BJ)": 1.46, "rev-vdW-DF2": 1.33, "RPBE": 1.04, "ωB97M-V": 1.6}, "agreement": "The slab's 4 methods with dispersion span 0.27 eV, or 18% of r²SCAN+rVV10's value.", "zero_point_term_to_add_eV": {"r²SCAN+rVV10": -0.18}}, {"quantity": "adsorption energy", "definition": "The energy of the path's start less that of the reactants apart. It's negative where the gas binds, before it reacts. Only places near the reacting sites were searched.", "eV": {"r²SCAN+rVV10": -1.37, "HSE06-D3(BJ)": -1.31, "rev-vdW-DF2": -1.24, "RPBE": -0.57, "ωB97M-V": -1.37}, "agreement": "The slab's 4 methods with dispersion agree on the sign, and span 0.13 eV, or 9% of r²SCAN+rVV10's value. RPBE, without dispersion, has the same sign as r²SCAN+rVV10.", "zero_point_term_to_add_eV": {"r²SCAN+rVV10": 0.2}}, {"quantity": "reaction energy", "definition": "The energy of the products apart less that of the reactants apart. It's negative where the step releases energy. The surface after was relaxed from this path's end, and may not be in its lowest form.", "eV": {"r²SCAN+rVV10": 0.1, "HSE06-D3(BJ)": 0.15, "rev-vdW-DF2": 0.09, "RPBE": 0.18, "ωB97M-V": 0.24}, "agreement": "The slab's 4 methods with dispersion agree on the sign, and span 0.15 eV. RPBE, without dispersion, has the same sign as r²SCAN+rVV10.", "zero_point_term_to_add_eV": {"r²SCAN+rVV10": 0.03}}, {"quantity": "reaction energy before anything leaves", "definition": "The energy of the path's end less that of the reactants apart.", "eV": {"r²SCAN+rVV10": -0.69, "HSE06-D3(BJ)": -0.64, "rev-vdW-DF2": -0.6, "RPBE": 0.03, "ωB97M-V": -0.55}, "agreement": "The slab's 4 methods with dispersion agree on the sign, and span 0.14 eV, or 20% of r²SCAN+rVV10's value.", "zero_point_term_to_add_eV": {"r²SCAN+rVV10": 0.18}}, {"quantity": "desorption energy of what leaves", "definition": "The energy of the products apart less that of the path's end. It includes the surface's relaxation afterwards, and no barrier to it was searched for.", "eV": {"r²SCAN+rVV10": 0.8, "HSE06-D3(BJ)": 0.79, "rev-vdW-DF2": 0.69, "RPBE": 0.15, "ωB97M-V": 0.79}, "agreement": "The slab's 4 methods with dispersion agree on the sign, and span 0.11 eV, or 14% of r²SCAN+rVV10's value. RPBE, without dispersion, has the same sign as r²SCAN+rVV10.", "zero_point_term_to_add_eV": {"r²SCAN+rVV10": -0.16}}], "rate_constants": {"about": "log₁₀ of rates in s⁻¹ over one saddle at one site, by harmonic transition-state theory. Each takes its method's energies, and r²SCAN+rVV10's quantum vibrations of the atoms that the zero-point terms cover, with those under 50 cm⁻¹ raised to that. The spread is that of the methods with dispersion. It isn't the whole error, since tunnelling, other paths, anharmonic motion and the other atoms' entropy are left out. None is given where a barrier is too low for the theory, or from a molecule that the method binds by under 3kT. They haven't been checked against measurements, and aren't rates of growth or etching.", "tables": [{"of": "From the path's start over saddle 1. The molecule can desorb instead, so this doesn't rank gases by how readily they react. The products lie above this saddle, so the whole step can be far slower.", "rates": [{"celsius": 100, "log10_per_second": {"r²SCAN+rVV10": -2.8, "HSE06-D3(BJ)": -2.7, "rev-vdW-DF2": -2.0, "RPBE": -1.7, "ωB97M-V": -4.0}, "spread_in_decades": 2.0}, {"celsius": 200, "log10_per_second": {"r²SCAN+rVV10": 0.4, "HSE06-D3(BJ)": 0.4, "rev-vdW-DF2": 1.0, "RPBE": 1.2, "ωB97M-V": -0.6}, "spread_in_decades": 1.6}, {"celsius": 300, "log10_per_second": {"r²SCAN+rVV10": 2.4, "HSE06-D3(BJ)": 2.5, "rev-vdW-DF2": 2.9, "RPBE": 3.1, "ωB97M-V": 1.7}, "spread_in_decades": 1.2}, {"celsius": 400, "log10_per_second": {"r²SCAN+rVV10": 3.9, "HSE06-D3(BJ)": 3.9, "rev-vdW-DF2": 4.3, "RPBE": 4.4, "ωB97M-V": 3.2}, "spread_in_decades": 1.1}]}, {"of": "Backwards from intermediate 2 over saddle 1.", "rates": [{"celsius": 100, "log10_per_second": {"r²SCAN+rVV10": 4.4, "HSE06-D3(BJ)": 3.7, "rev-vdW-DF2": 4.6, "RPBE": 4.2, "ωB97M-V": 4.2}, "spread_in_decades": 0.9}, {"celsius": 200, "log10_per_second": {"r²SCAN+rVV10": 6.0, "HSE06-D3(BJ)": 5.5, "rev-vdW-DF2": 6.2, "RPBE": 5.9, "ωB97M-V": 5.9}, "spread_in_decades": 0.7}, {"celsius": 300, "log10_per_second": {"r²SCAN+rVV10": 7.1, "HSE06-D3(BJ)": 6.7, "rev-vdW-DF2": 7.2, "RPBE": null, "ωB97M-V": 7.0}, "spread_in_decades": 0.5}, {"celsius": 400, "log10_per_second": {"r²SCAN+rVV10": 7.9, "HSE06-D3(BJ)": 7.5, "rev-vdW-DF2": 8.0, "RPBE": null, "ωB97M-V": 7.8}, "spread_in_decades": 0.5}]}]}, "notes": ["Where two minima follow each other on the path, the saddle between them wasn't located. They can differ in conformation or in bonding.", "A separate search over sites and conformers found no product of this equation alone that lies more than 0.05 eV below this path's."], "states": {"about": "All of these are r²SCAN+rVV10's, unless a key names another method. An atom's number is its place in the cell, and a bonded neighbour is any atom within about 1.3 times the sum of the covalent radii, which at a saddle can be a mere contact. Energies count from the surface before the step, with any arriving gas far away. An imaginary wavenumber is from DFT's curvature along a direction that the optimiser's model gave, so its size is a lower limit. Stiff vibrations are the harmonic ones above 1300 cm⁻¹, of the atoms around the reacting bonds alone. Atoms' moments are Hirshfeld's. A slab's gap and edges are those of the whole thin slab at its k-points, surface states and underside included, so they aren't the material's own. Where a molecule has no bound empty level, its LUMO is a state of its box. The dipole is the whole cell's, and is positive where its positive end is on top.", "in_order": [{"state": "the surface before the step", "is": "a minimum", "lengths_Å": {"W159–Cl163": 2.35}, "bonded_neighbours_Å": {"W159": "N134 1.74, Cl160 2.34, Cl162 2.34, Cl163 2.35, Cl161 2.37", "Cl163": "W159 2.35"}, "bader_charges_e": {"W159": 2.26, "Cl163": -0.6}, "moments_muB": {"cell": 1.0, "W159": 0.79}, "gap_eV": {"r²SCAN+rVV10": 1.77, "HSE06-D3(BJ)": 2.79}, "band_edges_from_the_vacuum_eV": {"r²SCAN+rVV10": {"highest_filled": -5.1, "lowest_empty": -3.33}, "HSE06-D3(BJ)": {"highest_filled": -5.8, "lowest_empty": -3.01}}, "dipole_e_Å": -0.86}, {"state": "the first arriving gas", "is": "a molecule of NH₃", "lengths_Å": {"N164–H165": 1.01}, "stiff_vibrations_per_cm": [1669, 1671, 3472, 3592, 3593], "bonded_neighbours_Å": {"N164": "H166 1.01, H165 1.01, H167 1.01", "H165": "N164 1.01"}, "bader_charges_e": {"N164": -1.05, "H165": 0.35}, "homo_lumo_gap_eV": {"r²SCAN+rVV10": 6.23, "HSE06-D3(BJ)": 6.76}}, {"state": "the second arriving gas", "is": "a molecule of NH₃", "stiff_vibrations_per_cm": [1669, 1671, 3472, 3592, 3593], "bonded_neighbours_Å": {"N168": "H170 1.01, H169 1.01, H171 1.01"}, "bader_charges_e": {"N168": -1.05}, "homo_lumo_gap_eV": {"r²SCAN+rVV10": 6.23, "HSE06-D3(BJ)": 6.76}}, {"state": "the path's start", "is": "a minimum", "energy_eV": -1.37, "lengths_Å": {"W159–N164": 2.36, "N164–H165": 1.03, "W159–Cl163": 2.4, "H165–N168": 1.98, "H165–Cl163": 2.93}, "bonded_neighbours_Å": {"W159": "N134 1.77, N164 2.36, Cl162 2.37, Cl160 2.38, Cl161 2.39, Cl163 2.40", "Cl163": "W159 2.40", "N164": "H167 1.01, H166 1.01, H165 1.03, W159 2.36", "H165": "N164 1.03", "N168": "H171 1.01, H169 1.01, H170 1.02"}, "bader_charges_e": {"W159": 2.33, "Cl163": -0.63, "N164": -1.17, "H165": 0.46, "N168": -1.09, "sum over the atoms from the gas": 0.1}, "moments_muB": {"cell": 1.0, "W159": 0.82}, "gap_eV": {"r²SCAN+rVV10": 1.81, "HSE06-D3(BJ)": 2.83}, "dipole_e_Å": -0.09}, {"state": "saddle 1", "is": "a saddle", "energy_eV": -0.26, "lengths_Å": {"W159–N164": 2.19, "N164–H165": 1.05, "W159–Cl163": 3.63, "H165–N168": 1.86, "H165–Cl163": 2.94}, "angles_deg": {"H165–N164–W159": 113, "Cl163–W159–N164": 54}, "imaginary_wavenumber_per_cm": 89, "bonded_neighbours_Å": {"W159": "N134 1.76, N164 2.19, Cl161 2.30, Cl162 2.35, Cl160 2.37", "Cl163": "none", "N164": "H166 1.02, H167 1.02, H165 1.05, W159 2.19", "H165": "N164 1.05", "N168": "H171 1.01, H170 1.01, H169 1.02"}, "bader_charges_e": {"W159": 2.28, "Cl163": -0.78, "N164": -1.21, "H165": 0.49, "N168": -1.11}, "moments_muB": {"cell": 1.0, "W159": 0.82}, "gap_eV": {"r²SCAN+rVV10": 1.83, "HSE06-D3(BJ)": 2.86}, "dipole_e_Å": -0.22}, {"state": "intermediate 1", "is": "a minimum", "energy_eV": -0.75, "lengths_Å": {"W159–N164": 2.15, "N164–H165": 1.05, "W159–Cl163": 5.22, "H165–N168": 1.81, "H165–Cl163": 3.14}}, {"state": "intermediate 2", "is": "a minimum", "energy_eV": -0.83, "lengths_Å": {"W159–N164": 2.12, "N164–H165": 1.06, "W159–Cl163": 5.27, "H165–N168": 1.81, "H165–Cl163": 3.22}, "bonded_neighbours_Å": {"W159": "N134 1.74, N164 2.12, Cl160 2.32, Cl162 2.33, Cl161 2.36", "Cl163": "none", "N164": "H167 1.02, H166 1.03, H165 1.06, W159 2.12", "H165": "N164 1.06", "N168": "H171 1.01, H170 1.01, H169 1.02"}, "bader_charges_e": {"W159": 2.28, "Cl163": -0.8, "N164": -1.21, "H165": 0.49, "N168": -1.1}, "moments_muB": {"cell": 1.0, "W159": 0.8}, "gap_eV": {"r²SCAN+rVV10": 1.82, "HSE06-D3(BJ)": 2.86}, "dipole_e_Å": -0.48}, {"state": "saddle 2", "is": "a saddle", "energy_eV": -0.63, "lengths_Å": {"W159–N164": 2.05, "N164–H165": 1.38, "W159–Cl163": 5.2, "H165–N168": 1.22, "H165–Cl163": 3.13}, "angles_deg": {"H165–N164–W159": 119, "Cl163–W159–N164": 21}, "imaginary_wavenumber_per_cm": 532, "bonded_neighbours_Å": {"W159": "N134 1.74, N164 2.05, Cl160 2.34, Cl162 2.36, Cl161 2.38", "Cl163": "none", "N164": "H167 1.02, H166 1.02, W159 2.05", "H165": "N168 1.22", "N168": "H170 1.01, H171 1.01, H169 1.04, H165 1.22"}, "bader_charges_e": {"W159": 2.29, "Cl163": -0.8, "N164": -1.24, "H165": 0.53, "N168": -1.12}, "moments_muB": {"cell": 1.0, "W159": 0.81}, "gap_eV": {"r²SCAN+rVV10": 1.86, "HSE06-D3(BJ)": 2.9}, "dipole_e_Å": -0.03}, {"state": "the path's end", "is": "a minimum", "energy_eV": -0.69, "lengths_Å": {"W159–N164": 1.99, "N164–H165": 1.84, "W159–Cl163": 4.96, "H165–N168": 1.05, "H165–Cl163": 3.15}, "bonded_neighbours_Å": {"W159": "N134 1.75, N164 1.99, Cl160 2.36, Cl161 2.37, Cl162 2.39", "Cl163": "none", "N164": "H167 1.01, H166 1.02, W159 1.99", "H165": "N168 1.05", "N168": "H170 1.01, H171 1.02, H165 1.05, H169 1.09"}, "bader_charges_e": {"W159": 2.3, "Cl163": -0.77, "N164": -1.27, "H165": 0.5, "N168": -1.12}, "moments_muB": {"cell": 1.0, "W159": 0.82}, "gap_eV": {"r²SCAN+rVV10": 1.88, "HSE06-D3(BJ)": 2.92}, "dipole_e_Å": 0.19}, {"state": "the surface after the step", "is": "a minimum", "lengths_Å": {"W159–N164": 1.96}, "stiff_vibrations_per_cm": [1544, 3495, 3598], "bonded_neighbours_Å": {"W159": "N134 1.77, N164 1.96, Cl160 2.36, Cl161 2.37, Cl162 2.37", "N164": "H166 1.01, H167 1.01, W159 1.96"}, "bader_charges_e": {"W159": 2.32, "N164": -1.24}, "moments_muB": {"cell": 1.0, "W159": 0.81}, "gap_eV": {"r²SCAN+rVV10": 1.85, "HSE06-D3(BJ)": 2.89}, "band_edges_from_the_vacuum_eV": {"r²SCAN+rVV10": {"highest_filled": -4.76, "lowest_empty": -2.91}, "HSE06-D3(BJ)": {"highest_filled": -5.45, "lowest_empty": -2.56}}, "dipole_e_Å": -0.55}, {"state": "the leaving gas", "is": "a molecule of NH₄Cl", "lengths_Å": {"H165–N168": 1.57, "H165–Cl163": 1.38}, "stiff_vibrations_per_cm": [1658, 1658, 1712, 3480, 3604, 3606], "bonded_neighbours_Å": {"Cl163": "H165 1.38", "H165": "Cl163 1.38", "N168": "H170 1.01, H169 1.01, H171 1.01"}, "bader_charges_e": {"Cl163": -0.56, "H165": 0.43, "N168": -1.05}, "homo_lumo_gap_eV": {"r²SCAN+rVV10": 6.22, "HSE06-D3(BJ)": 6.55}}]}, "structures": {"about": "Positions in Å of the reacting groups and the atoms that hold them, with the vacuum along +z. The slab is periodic in its plane, so two bonded atoms may be printed a cell apart. The minima and saddles are r²SCAN+rVV10's.", "the path's start": "N134 1.94 9.00 14.51; W159 2.10 8.86 16.26; Cl160 -0.20 8.66 16.86; Cl161 2.29 6.49 16.59; Cl162 4.46 8.98 16.50; Cl163 2.04 11.20 16.76; N164 2.25 8.83 18.62; H165 1.59 9.47 19.08; H166 2.08 7.89 18.96; H167 3.19 9.09 18.90; N168 0.19 10.78 19.56; H169 0.56 11.66 19.22; H170 -0.42 10.43 18.82; H171 -0.39 10.98 20.37", "saddle 1": "N134 1.93 9.01 14.52; W159 2.06 8.70 16.25; Cl160 -0.18 8.09 16.74; Cl161 2.58 6.48 16.56; Cl162 4.30 9.24 16.67; Cl163 2.18 12.29 16.76; N164 1.76 9.75 18.16; H165 0.81 10.16 18.26; H166 1.91 9.09 18.92; H167 2.42 10.52 18.22; N168 -0.65 11.30 18.12; H169 -0.06 12.03 17.73; H170 -1.27 10.98 17.38; H171 -1.23 11.71 18.85", "saddle 2": "N134 1.93 8.93 14.43; W159 2.03 8.80 16.17; Cl160 -0.13 8.35 16.96; Cl161 2.56 6.55 16.74; Cl162 4.24 9.36 16.76; Cl163 2.43 13.96 16.57; N164 1.62 10.70 16.82; H165 2.23 11.17 17.96; H166 2.08 11.41 16.23; H167 0.63 10.93 16.83; N168 2.90 11.83 18.74; H169 2.91 12.75 18.25; H170 2.52 11.93 19.68; H171 3.83 11.45 18.79", "the path's end": "N134 1.93 8.91 14.43; W159 2.00 8.79 16.17; Cl160 -0.09 7.88 16.79; Cl161 2.94 6.72 16.86; Cl162 4.13 9.76 16.66; Cl163 2.34 13.69 16.86; N164 1.27 10.45 16.99; H165 2.19 11.00 18.49; H166 1.65 11.35 16.68; H167 0.26 10.53 17.07; N168 2.88 11.67 18.92; H169 2.79 12.54 18.27; H170 2.66 11.89 19.88; H171 3.80 11.26 18.82"}, "run_times": ["search for the lowest product with the learned potential PET-MAD and D3(BJ), 2 runs (165 to 171 atoms): 421 to 467 s each on 16 vCPUs (AMD EPYC, Intel Xeon).", "first guesses at the step's saddles with the learned potential PET-MAD and D3(BJ), 2 runs (165 to 171 atoms): 465 to 693 s each on 16 vCPUs (AMD EPYC, Intel Xeon).", "relaxations with a learned potential, and not DFT, 3 runs (163 to 171 atoms): 35 to 44 s each on one shared H100.", "checks of the proposed structures with the learned potential PET-MAD and D3(BJ), 3 runs (165 to 171 atoms): 50 to 307 s each on 8 vCPUs (AMD EPYC, Intel Xeon).", "r²SCAN+rVV10 relaxation in our DFT code, with the learned potential PET-MAD choosing the steps, 12 runs (159 to 171 atoms): 32 to 280 s each on 16 vCPUs (AMD EPYC, Intel Xeon).", "r²SCAN+rVV10 single point in our DFT code, with a search for lower electronic states, 18 runs (159 to 171 atoms): 38 to 418 s each on 16 vCPUs (AMD EPYC, AMD EPYC 9755, Intel Xeon, Intel Xeon 6975P-C).", "r²SCAN+rVV10 relaxation of a molecule in our DFT code, with the learned potential PET-MAD choosing the steps, 3 runs (4 to 6 atoms): 14 to 114 s each on 8 vCPUs (AMD EPYC).", "r²SCAN+rVV10 single point of a molecule in our DFT code, with a search for lower electronic states, 3 runs (4 to 6 atoms): 14 to 58 s each on 8 vCPUs (AMD EPYC, Intel Xeon).", "search for the step's paths with the learned potential PET-MAD and D3(BJ) (171 atoms): 10,347 s on 16 vCPUs (AMD EPYC).", "searches for saddles and their ends with a learned potential, and not DFT, 3 runs (171 atoms): 29 to 267 s each on one shared H100.", "turning groups about their bonds, with no energies: 5 s on 4 vCPUs (AMD EPYC).", "r²SCAN+rVV10 search for saddles and their ends in our DFT code, with the learned potential PET-MAD choosing the steps, 3 runs (171 atoms): 2,722 to 5,249 s each on 16 vCPUs (AMD EPYC, Intel Xeon).", "rev-vdW-DF2 single point of a molecule in our DFT code, with a search for lower electronic states, 2 runs (4 to 6 atoms): 11 to 17 s each on 8 vCPUs (AMD EPYC).", "RPBE single point of a molecule in our DFT code, with a search for lower electronic states, 2 runs (4 to 6 atoms): 7 to 23 s each on 8 vCPUs (AMD EPYC, Intel Xeon).", "HSE06-D3(BJ) single point of a molecule in our DFT code, with a search for lower electronic states, 2 runs (4 to 6 atoms): 15 to 40 s each on 8 vCPUs (AMD EPYC, Intel Xeon).", "ωB97M-V single point of a molecule in our DFT code, with a search for lower electronic states, 2 runs (4 to 6 atoms): 38 to 46 s each on 8 vCPUs (AMD EPYC).", "rev-vdW-DF2 single point in our DFT code, with a search for lower electronic states, 2 runs (163 to 171 atoms): 60 to 104 s each on 16 vCPUs (AMD EPYC).", "RPBE single point in our DFT code, with a search for lower electronic states, 2 runs (163 to 171 atoms): 34 to 46 s each on 16 vCPUs (AMD EPYC).", "HSE06-D3(BJ) single point in our DFT code, with a search for lower electronic states, 2 runs (163 to 171 atoms): 14 to 17 s each on one H100.", "ωB97M-V single point in our DFT code, with a search for lower electronic states, 2 runs (163 to 171 atoms): 46 to 48 s each on one H100.", "rev-vdW-DF2 single points on 5 structures in our DFT code, with a search for lower electronic states (171 atoms): 366 s on 16 vCPUs (AMD EPYC).", "RPBE single points on 5 structures in our DFT code, with a search for lower electronic states (171 atoms): 243 s on 16 vCPUs (AMD EPYC).", "HSE06-D3(BJ) single points on 5 structures in our DFT code, with a search for lower electronic states (171 atoms): 75 s on one H100.", "ωB97M-V single points on 5 structures in our DFT code, with a search for lower electronic states (171 atoms): 220 s on one H100.", "r²SCAN+rVV10 force constants by finite differences in our DFT code, 7 runs (163 to 171 atoms): 890 to 2,706 s each on 16 vCPUs (AMD EPYC, Intel Xeon).", "r²SCAN+rVV10 force constants by finite differences in our DFT code, 2 runs (4 to 6 atoms): 47 to 307 s each on 8 vCPUs (AMD EPYC, Intel Xeon)."]}